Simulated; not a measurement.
{"formula": "Ca(OH)2", "space_group": "P-3m1", "property": "the electronic and static permittivities, Born charges and optical vibrations at Γ", "method": {"name": "the dielectric response, starting from the crystal as relaxed in PBE0", "program": "our DFT code", "run_in": "PBE0", "as_run": ["Our DFT code calculated the response to a field and the vibrations at Γ by perturbation theory in PBE0, for the relaxed crystal."], "by_quantity": ["birefringence: PBE0, of the electrons alone, at long wavelengths; in size", "refractive index: PBE0, of the electrons alone, at long wavelengths"], "in_general": "Perturbation theory gives the electronic permittivity and, except in most magnets, the Born charges. Where it can't take the ground state's functional, another stands in. Harmonic vibrations give the ions' part. Against measurements, r²SCAN's electronic permittivity was typically 5% off (HSE06's 2%), at worst 31% high or 66% low, and the top frequency 3%. Across 120 crystals, r²SCAN's static permittivity was typically 4% off below 20, and 21% above. Our DFT code gives the electrons' response and force constants. A repeat uses VASP. Our own scripts take slopes where runs give only forces or Berry phases, impose symmetry and sum rules, find the modes, and apply Gonze and Lee's formulas."}, "notes": ["Our DFT code calculated the response to a field and the vibrations at Γ by perturbation theory in PBE0, for the relaxed crystal."], "values": {"electronic_permittivity": 2.39, "static_permittivity": 7.4, "refractive_index": 1.547, "birefringence": 0.04, "lowest_optical_vibration_at_Γ_in_cm⁻¹": 247, "highest_vibration_at_Γ_without_the_longitudinal_shift_in_cm⁻¹": 3874, "highest_vibration_at_Γ_with_the_longitudinal_shift_in_cm⁻¹": 3883}, "structure": {"cell": {"a": 3.597, "c": 4.977}, "sites": [["Ca", "1a", 0, 0, 0], ["O", "2d", "1/3", "2/3", 0.2289], ["H", "2d", "1/3", "2/3", 0.4215]], "relaxed_in": "PBE0", "starting_structure": "a measured one from the Crystallography Open Database"}, "notes_on_the_results": {"notes": ["Electronic permittivity ε∞, with the ions held: 2.43 in the plane of a and b and 2.31 along c, with a mean of 2.39. Well below the gap and above the vibrations, the mean gives a refractive index of 1.547, and the birefringence is 0.040, with the lower index for a field along c.", "Born charges in e, as means over directions: Ca +2.24 (principal values +1.99, +2.36 and +2.36), O −1.45 (principal values −1.56, −1.56 and −1.24), H +0.33.", "Static permittivity, with the ions free and the cell held: 9.14 in the plane of a and b and 3.86 along c, with a mean of 7.38. Of the 4.99 that the ions add to the mean, 3.35 comes from the vibration at 281 cm⁻¹ (kinetic energy 56% O and 44% Ca), 1.13 from that at 379 cm⁻¹ (97% H) and 0.51 from that at 353 cm⁻¹ (51% O and 46% Ca). The polar vibrations' mean frequency, weighted by what each adds and taken over inverse squares, is 303 cm⁻¹.", "Optical vibrations at Γ, without the longitudinal shift, in cm⁻¹: 247 (×2), 281* (×2), 353*, 359, 379* (×2), 679 (×2), 3856, 3874*. Those marked * are infrared-active. The lowest one's kinetic energy is 99% O, and the highest one's 94% H. With the field that a long polar wave brings, the highest frequency in any direction is 3883 cm⁻¹."]}, "run_times": {"this_calculation": ["Our DFT code, PBE0 DFPT Γ-point phonons with their ground state (5 atoms, 240 k-points): 81 s on 16 vCPUs (Intel Xeon).", "Our DFT code, PBE0 single point (5 atoms, 48 k-points): 3 s on 16 vCPUs (AMD EPYC).", "Our DFT code, PBE0 DFPT permittivity and Born charges with their ground state (5 atoms, 48 k-points): 13 s on 16 vCPUs (AMD EPYC).", "Together these used 26 vCPU-minutes."]}}